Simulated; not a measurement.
{"material": "amorphous SiO₂/largely crystalline HfO₂ with an oxide layer of 50% Be and 50% V, at 10.9×10¹⁴ cations/cm²", "family": "thinner and thicker dipole layers between amorphous silica and largely crystalline hafnia", "design": {"dopant": "V", "codopant": "Be", "share": 50, "cations": 12}, "added_cations_1e14_per_cm2": {"Be": 5.44, "V": 5.44}, "method": "Learned potentials made this structure. NEP89 quenched the two films, and PET-MAD relaxed them, and then, with every mass set to 25 u, melted the middle of the stack at 5000 K, held it at 3200 K for 4.5 ps, cooled it to 1400 K in 9 ps and then to 100 K, and relaxed it. r²SCAN at 500 eV (PAW, Γ point, dipole correction) then relaxed it for up to 12 steps, towards 0.12 eV/Å. Atoms tagged 0 stayed where the potentials put them, and those tagged 2 moved as one body. The undoped stacks' and crystalline oxides' values were calculated beforehand in the DFT code, with the same PAW files. A threshold shift is the vacuum step of a blank, which is the same stack with a layer of HfO₂, less this stack's. The blank's layer has as many cations as this one. What HSE06 adds to the blank is taken from a blank with eight. No cell was tested for whether bonds still join the silica to the hafnia.", "check_against_measurements": "At this dose the method failed its check. With La, Al and Y, mean shifts from the blank were 0.37 V off, where predicting no shift gives 0.29, though the three came out in the measured order. From the stack with no layer, which wasn't the check's zero, they were 0.20 V off. The measured values were interpolated or scaled from other doses, and the other elements and quantities are unchecked at this one. No measured shift was compared for Be. No measured shift was compared for V.", "limits": "There is no silicon channel, gate metal or fixed charge, and the layer was put at the interface by hand. The potentials have no explicit long-range electrostatics. PET-MAD's energies favour large dipoles more than r²SCAN's do, so it probably exaggerates differences between layers. The slab's free faces can set its gap. The melt's height is fixed by an assumed volume for each oxide, which the added thickness mostly repeats.", "note": "This is one small glass. Its step scatters from glass to glass by 0.6 to 1.2 V, depending on the layer, so only the mean of many is a prediction. A state's shares are as the DFT code divides it among the atoms, and another division would give other shares.", "zero_of_the_shifts": "The blank only adds HfO₂ to HfO₂, which should shift nothing, yet its vacuum step lies 0.41 ± 0.05 V from that of the stack with no layer, for an unknown cause. So the zero of these shifts is unsure by about that much, and those from the blank were mostly more negative than the measured ones. This layer's mean shift is negative from the blank and positive from the stack with no layer, so the calculation doesn't show which way it moves a threshold.", "threshold_shift_of_all_cells_V": {"mean": -0.042, "standard_error": 0.078, "cells": 124, "mean_from_the_stack_with_no_layer": 0.357}, "r2SCAN": {"vacuum_step_hafnia_less_silica_eV": -0.904, "slab_gap_eV": 1.657, "highest_filled_state_shares": {"O": 0.92, "Si": 0.0, "Hf": 0.03, "Be": 0.02, "V": 0.02}, "lowest_empty_state_shares": {"O": 0.28, "Si": 0.02, "Hf": 0.01, "Be": 0.0, "V": 0.69}, "threshold_shift_V": -0.454, "largest_force_left_eV_per_angstrom": 0.108, "dopants": {"Be": {"effective_coordination_number": 2.99, "oxygen_bond_angstrom": 1.56, "share_of_its_oxygens_on_Si": 0.29, "share_of_its_oxygens_on_Hf": 0.53}, "V": {"effective_coordination_number": 3.87, "oxygen_bond_angstrom": 1.725, "share_of_its_oxygens_on_Si": 0.32, "share_of_its_oxygens_on_Hf": 0.56}}, "Si_O_Si_bridges": 41, "oxygens_on_one_Si": 14, "O_O_bonds": 0}, "structure_from_the_learned_potentials": {"cell_angstrom": [10.5, 10.5, 30.0], "elements": "O Si O Si O O O Si Si Si Si O O O O O O O Si O O O O O O O O Si Si O O O Si Si Si Si O O O O O Si O Si Si O O Si O O O Si Si Si O O Si O O O O O O O O O O Si Si O O Si O O O O Hf O Hf O Hf O O O O O O O Hf O O O O Hf O Hf Hf Hf Hf Hf O O O O O O O O Hf Hf O O O O O O O O Hf Hf O O Hf O Hf O O Hf O Hf O Hf O O Hf O Hf O Hf Hf O Hf O O Be O V V O O O O O Be V O O O O O O Be Be V O Be O O O O V O O V O Be O", "tags": "111000110111011110001100110111010010110011110001111000000001000001000001122112111111121221121221221122221211112111222112122222222112112122121122111111111111111111111111111111111", "positions_angstrom": [[5.916, 4.637, 18.962], [3.652, 3.06, 13.327], [6.294, 2.414, 10.077], [8.991, 2.382, 6.517], [5.299, 9.043, 7.416], [9.316, 6.219, 5.431], [2.226, 2.702, 12.462], [8.804, 1.539, 11.834], [4.609, 7.704, 7.999], [0.602, 5.28, 10.641], [5.169, 1.846, 11.11], [1.884, 0.468, 10.857], [9.418, 9.768, 7.778], [8.181, 2.978, 12.397], [6.958, 5.6, 9.85], [1.052, 6.82, 11.08], [4.343, 5.059, 9.75], [3.86, 3.095, 8.304], [1.38, 1.75, 6.876], [6.755, 5.609, 5.423], [9.9, 2.782, 17.177], [4.925, 7.54, 9.602], [10.026, 8.776, 5.43], [5.055, 3.831, 6.164], [5.43, 6.094, 11.847], [8.572, 1.306, 10.256], [8.08, 2.36, 7.871], [5.464, 6.108, 10.228], [8.598, 6.099, 15.337], [8.776, 4.537, 14.843], [10.437, 7.407, 7.629], [8.068, 0.394, 12.732], [5.292, 5.45, 6.097], [2.692, 6.386, 6.448], [2.763, 1.054, 9.593], [8.342, 5.941, 9.057], [6.261, 4.561, 13.891], [9.727, 5.414, 9.732], [0.071, 2.704, 6.789], [8.96, 0.892, 5.812], [1.822, 4.491, 9.829], [1.437, 1.214, 12.232], [10.01, 6.818, 15.758], [10.398, 7.93, 11.466], [9.948, 10.167, 6.28], [8.339, 5.241, 7.616], [8.464, 3.611, 5.598], [7.416, 1.619, 9.16], [3.726, 4.69, 13.399], [0.1, 9.061, 12.677], [5.523, 0.312, 11.585], [4.161, 2.634, 6.782], [5.199, 0.071, 7.931], [8.218, 5.172, 5.997], [0.951, 0.298, 6.278], [2.693, 2.35, 6.11], [10.4, 7.28, 5.998], [2.547, 5.174, 7.541], [3.906, 0.121, 8.909], [10.241, 8.772, 10.057], [8.208, 7.57, 8.898], [5.4, 6.366, 7.464], [3.919, 6.022, 5.414], [6.625, 0.3, 8.639], [1.715, 1.569, 8.439], [3.715, 2.044, 10.462], [4.995, 1.237, 6.805], [9.597, 8.398, 8.628], [3.162, 4.442, 8.869], [3.12, 7.67, 7.342], [1.366, 6.71, 5.596], [5.078, 5.6, 13.331], [3.095, 0.885, 18.742], [1.856, 9.73, 24.582], [1.857, 6.232, 24.586], [7.84, 7.766, 19.006], [1.553, 9.761, 19.108], [1.854, 2.729, 24.582], [9.464, 8.184, 20.431], [2.071, 2.827, 17.3], [1.599, 2.076, 15.469], [5.494, 2.816, 20.892], [0.772, 3.828, 19.572], [7.318, 2.369, 17.43], [5.267, 8.121, 18.97], [4.261, 4.482, 22.573], [8.161, 9.831, 20.658], [9.51, 4.487, 22.572], [3.007, 7.98, 24.158], [2.312, 7.83, 19.283], [0.675, 1.223, 19.168], [9.514, 7.98, 22.573], [0.909, 3.563, 14.533], [3.003, 0.98, 24.155], [6.782, 0.982, 22.769], [6.983, 2.8, 19.308], [0.421, 9.73, 23.053], [5.672, 6.231, 23.057], [3.953, 7.939, 20.541], [1.551, 6.011, 19.502], [9.507, 0.986, 22.57], [1.536, 4.482, 22.768], [9.547, 9.734, 24.521], [9.545, 2.734, 24.522], [8.346, 1.979, 20.365], [9.549, 6.232, 24.528], [8.578, 4.339, 19.028], [3.48, 2.322, 14.721], [8.827, 8.341, 17.079], [4.332, 4.63, 20.383], [6.786, 4.483, 22.767], [7.868, 6.264, 16.813], [10.457, 0.859, 15.454], [0.285, 5.52, 17.773], [4.257, 0.981, 22.572], [7.108, 6.231, 24.586], [4.298, 9.732, 24.53], [5.484, 9.711, 20.954], [8.625, 1.304, 16.503], [8.253, 0.982, 24.154], [5.419, 6.314, 20.894], [4.298, 6.229, 24.526], [8.257, 7.981, 24.157], [1.541, 7.981, 22.766], [3.003, 4.479, 24.156], [7.105, 2.734, 24.584], [6.788, 7.98, 22.768], [5.668, 2.733, 23.056], [7.107, 9.73, 24.583], [4.282, 0.975, 20.438], [3.047, 2.82, 20.283], [5.669, 9.73, 23.057], [3.956, 8.804, 15.944], [10.256, 8.446, 18.511], [0.418, 2.732, 23.053], [4.924, 6.514, 16.777], [8.255, 4.482, 24.156], [1.532, 0.981, 22.766], [6.7, 9.629, 19.27], [0.42, 6.232, 23.057], [1.861, 9.626, 17.224], [6.313, 6.468, 18.234], [4.263, 7.987, 22.575], [4.295, 2.731, 24.525], [0.772, 6.363, 16.536], [7.788, 6.929, 14.245], [0.225, 9.695, 14.362], [10.047, 4.028, 18.352], [6.946, 8.449, 12.156], [0.272, 4.481, 11.973], [3.326, 5.297, 18.582], [3.034, 9.816, 20.612], [9.108, 7.111, 11.902], [7.978, 7.4, 12.808], [7.655, 3.532, 13.966], [8.214, 10.23, 17.699], [0.073, 6.488, 20.786], [5.946, 9.564, 14.265], [5.845, 0.954, 19.109], [5.005, 2.644, 12.513], [1.351, 8.731, 14.975], [2.334, 8.488, 16.328], [0.973, 3.782, 13.045], [6.555, 9.924, 12.75], [10.376, 1.608, 12.105], [3.458, 6.152, 17.258], [2.891, 6.037, 20.978], [6.617, 8.476, 16.676], [7.575, 2.117, 14.832], [0.308, 9.548, 20.891], [5.335, 8.061, 15.559], [9.243, 9.302, 15.278], [4.963, 6.929, 14.219], [1.992, 2.239, 18.908], [1.609, 0.533, 13.684], [8.67, 0.762, 21.154], [2.208, 6.863, 16.632]]}, "structure_after_r2SCAN": {"cell_angstrom": [10.5, 10.5, 30.0], "elements": "O Si O Si O O O Si Si Si Si O O O O O O O Si O O O O O O O O Si Si O O O Si Si Si Si O O O O O Si O Si Si O O Si O O O Si Si Si O O Si O O O O O O O O O O Si Si O O Si O O O O Hf O Hf O Hf O O O O O O O Hf O O O O Hf O Hf Hf Hf Hf Hf O O O O O O O O Hf Hf O O O O O O O O Hf Hf O O Hf O Hf O O Hf O Hf O Hf O O Hf O Hf O Hf Hf O Hf O O Be O V V O O O O O Be V O O O O O O Be Be V O Be O O O O V O O V O Be O", "tags": "111000110111011110001100110111010010110011110001111000000001000001000001122112111111121221121221221122221211112111222112122222222112112122121122111111111111111111111111111111111", "positions_angstrom": [[6.095, 4.621, 18.721], [3.687, 3.086, 13.296], [6.326, 2.44, 10.045], [8.991, 2.382, 6.517], [5.299, 9.043, 7.416], [9.316, 6.219, 5.431], [2.267, 2.74, 12.411], [8.865, 1.542, 11.788], [4.609, 7.704, 7.999], [0.617, 5.275, 10.619], [5.206, 1.872, 11.083], [1.905, 0.478, 10.821], [9.418, 9.768, 7.778], [8.204, 2.983, 12.286], [6.958, 5.596, 9.837], [1.115, 6.809, 11.003], [4.341, 5.063, 9.742], [3.86, 3.095, 8.304], [1.38, 1.75, 6.876], [6.755, 5.609, 5.423], [10.119, 2.687, 17.025], [4.918, 7.543, 9.597], [10.026, 8.776, 5.43], [5.055, 3.831, 6.164], [5.444, 6.095, 11.819], [8.618, 1.291, 10.214], [8.08, 2.36, 7.871], [5.466, 6.11, 10.21], [8.717, 6.066, 15.188], [8.817, 4.489, 14.712], [10.437, 7.407, 7.629], [8.167, 0.366, 12.668], [5.292, 5.45, 6.097], [2.692, 6.386, 6.448], [2.781, 1.072, 9.578], [8.342, 5.941, 9.057], [6.268, 4.58, 13.866], [9.729, 5.412, 9.728], [0.071, 2.704, 6.789], [8.96, 0.892, 5.812], [1.818, 4.452, 9.814], [1.496, 1.246, 12.187], [10.174, 6.74, 15.502], [10.479, 7.925, 11.405], [9.948, 10.167, 6.28], [8.339, 5.241, 7.616], [8.464, 3.611, 5.598], [7.434, 1.61, 9.153], [3.738, 4.719, 13.381], [0.234, 9.088, 12.551], [5.581, 0.344, 11.539], [4.161, 2.634, 6.782], [5.199, 0.071, 7.931], [8.218, 5.172, 5.997], [0.951, 0.298, 6.278], [2.693, 2.35, 6.11], [10.4, 7.28, 5.998], [2.547, 5.174, 7.541], [3.906, 0.121, 8.909], [10.295, 8.776, 10.016], [8.208, 7.57, 8.898], [5.4, 6.366, 7.464], [3.919, 6.022, 5.414], [6.625, 0.3, 8.639], [1.715, 1.569, 8.439], [3.746, 2.051, 10.446], [4.995, 1.237, 6.805], [9.597, 8.398, 8.628], [3.162, 4.442, 8.869], [3.12, 7.67, 7.342], [1.366, 6.71, 5.596], [5.095, 5.623, 13.306], [3.336, 0.96, 18.504], [2.113, 9.778, 24.32], [2.114, 6.28, 24.324], [8.058, 7.782, 18.852], [1.778, 9.827, 18.897], [2.111, 2.778, 24.32], [9.684, 8.206, 20.212], [2.227, 2.92, 17.176], [1.666, 2.048, 15.422], [5.74, 2.848, 20.651], [0.98, 3.884, 19.412], [7.501, 2.437, 17.206], [5.485, 8.215, 18.739], [4.518, 4.531, 22.31], [8.414, 9.88, 20.431], [9.768, 4.536, 22.309], [3.264, 8.029, 23.895], [2.598, 7.922, 18.98], [0.924, 1.276, 19.076], [9.771, 8.028, 22.311], [0.993, 3.557, 14.505], [3.26, 1.029, 23.892], [7.039, 1.031, 22.507], [7.222, 2.848, 19.092], [0.678, 9.778, 22.79], [5.929, 6.28, 22.794], [4.183, 8.015, 20.292], [1.759, 6.128, 19.187], [9.764, 1.035, 22.308], [1.793, 4.531, 22.506], [9.804, 9.782, 24.258], [9.802, 2.783, 24.26], [8.639, 2.004, 20.064], [9.806, 6.28, 24.266], [8.799, 4.391, 18.791], [3.536, 2.322, 14.672], [9.036, 8.298, 16.893], [4.526, 4.661, 20.13], [7.043, 4.532, 22.504], [8.062, 6.28, 16.69], [10.5, 0.864, 15.207], [0.501, 5.454, 17.505], [4.514, 1.03, 22.31], [7.365, 6.28, 24.323], [4.555, 9.781, 24.268], [5.718, 9.765, 20.708], [8.751, 1.308, 16.318], [8.51, 1.031, 23.892], [5.693, 6.366, 20.541], [4.555, 6.278, 24.263], [8.514, 8.029, 23.894], [1.798, 8.03, 22.504], [3.26, 4.528, 23.894], [7.362, 2.782, 24.321], [7.045, 8.029, 22.506], [5.925, 2.781, 22.794], [7.364, 9.779, 24.321], [4.538, 1.019, 20.19], [3.283, 2.863, 20.111], [5.926, 9.779, 22.795], [4.128, 8.855, 15.928], [10.503, 8.371, 18.288], [0.675, 2.781, 22.791], [5.126, 6.541, 16.666], [8.512, 4.531, 23.894], [1.789, 1.03, 22.503], [6.955, 9.681, 19.045], [0.677, 6.281, 22.794], [1.945, 9.791, 16.962], [6.514, 6.5, 18.171], [4.52, 8.036, 22.313], [4.552, 2.78, 24.262], [0.956, 6.316, 16.266], [7.842, 6.897, 14.146], [0.39, 9.677, 14.224], [10.275, 3.993, 18.168], [7.014, 8.442, 12.042], [0.301, 4.514, 11.974], [3.499, 5.277, 18.337], [3.264, 9.881, 20.378], [9.192, 7.127, 11.865], [8.024, 7.402, 12.725], [7.652, 3.528, 13.853], [8.453, 10.22, 17.507], [0.335, 6.535, 20.541], [6.062, 9.596, 14.167], [6.097, 1.0, 18.87], [5.041, 2.691, 12.47], [1.545, 8.691, 14.776], [2.46, 8.572, 16.161], [1.025, 3.797, 13.021], [6.636, 9.922, 12.652], [10.433, 1.648, 12.088], [3.64, 6.166, 17.054], [3.124, 6.114, 20.679], [6.821, 8.506, 16.528], [7.577, 2.108, 14.683], [0.54, 9.583, 20.624], [5.47, 8.054, 15.518], [9.431, 9.217, 15.103], [4.997, 6.976, 14.159], [2.225, 2.296, 18.76], [1.752, 0.531, 13.598], [8.96, 0.806, 20.888], [2.368, 6.901, 16.469]]}, "run_times": ["melt and quench of 2 cells with the learned potential PET-MAD, 64 runs (177 atoms): 2,160 to 5,797 s each on 4 vCPUs (AMD EPYC, Intel Xeon).", "r²SCAN relaxation, 128 runs (177 atoms): 133 to 955 s each on 16 vCPUs (AMD EPYC, Intel Xeon).", "HSE06 single point, 4 runs (177 atoms): 702 to 1,275 s each on 16 vCPUs (AMD EPYC, Intel Xeon)."]}